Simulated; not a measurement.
{"subject": "A step of wet etching: the Si–O bond of Si(CH₃)₂(OH)–OSiH₃, attacked in water by HF with H₃O⁺, with 3 further water molecules", "context": "The cluster is a free molecule that stands for one site of a low-k organosilicate, with no lattice to hold it. The etchant is met in acidified HF. Clusters and etchants are crossed systematically, so this needn't be a workable etch, and one step's rate isn't a film's etch rate.", "cluster_smiles": "C[Si:1](C)(O)[O:2][SiH3]", "etchant_smiles": "[FH:3].[OH3+]", "numbered_atoms": "1 is the centre, 2 leaves it, and 3 or an atom like it attacks. Protons on N, O, S and halogens are free to move, so the names are of the starting forms.", "total_charge": 1, "method": {"search": "A learned potential (OrbMol-v2), with a correction for the solvent that we fitted to DFT, searched at random for the complexes, intermediates and saddles, with protons passing directly or by way of the other molecules. It kept only paths on which the named etchant breaks the named bond, though a water may bind the centre too, and which leave the cluster's other bonds whole. So an attack by another of the molecules, on another bond or on a capping group may be faster. Most of that search ran on a quicker network that we taught to copy the potential, which then refined the lowest. All structures are closed shells, so no path by way of radicals, or of the solid's own electrons and holes, was searched.", "structures_and_vibrations": "B3LYP-D4 in PySCF, in a C-PCM continuum of water with SMD's radii (but at least 2 Å for metals), then converged the lowest candidates, followed each saddle downhill to both its ends by relaxations in short steps, and gave the vibrations, by differences of its forces. Its basis is def2-SVP on H to F, and def2-TZVP on heavier atoms without the main groups' f functions, with diffuse functions on N, chalcogens and halogens. Every structure, vibration and energy here is from DFT or beyond. ", "energies": "Final energies are single points by PySCF, in the def2-TZVPD basis with density fitting, in SMD's continuum of water at 25 °C, with SMD18's radii for Br and I and at least 2 Å for each metal. Elements past Kr have def2's scalar-relativistic core potentials, and there is no other relativity, no spin–orbit coupling and no counterpoise correction. The second continuum is C-PCM, with 1.2 times the van der Waals radii (1.32 Å for H, and at least 2.4 Å for metals) and no surface tensions. The values in a vacuum are on the same structures. There most ions with two or more negative charges don't bind their last electrons, which only the basis holds in. CCSD(T) is a composite estimate of its basis limit in a vacuum, with ωB97M-V's solvation energy added: Hartree–Fock in quadruple zeta, MP2's correlation extrapolated from triple and quadruple zeta (both by PySCF), and Psi4's DLPNO-CCSD(T) less its local MP2 in triple zeta, with its normal cut-offs, but for a tight one on pairs and looser ones on triples. The bases are jun-cc-pV(n+d)Z for H, B to F and Al to Cl, cc-pwCVnZ for the d block, and aug-cc-pwCVnZ less its highest diffuse shell for the heavier p block, with core potentials from Cu on. The d block's outer cores and the heavier p block's d shells are correlated, and other cores are frozen. On 14 small reactions of ours, the local approximation was 0.014 eV (0.6% of their mean size) from canonical CCSD(T) on average, and at most 0.04 eV (3%), and bound every complex a little too weakly.", "charges_and_bond_orders": "Charges, Wiberg's bond orders (both in intrinsic atomic orbitals) and frontier levels are ωB97M-V's in SMD. Atoms are numbered by their lines in that point's own structure, and angles are in degrees.", "free_energies": "A free energy adds to each method's energy the zero-point and thermal terms of a rigid rotor and harmonic oscillator, with Grimme's free-rotor entropy for soft modes, at 1 mol/L. Each state is the lowest arrangement that was found for it, with no symmetry number or entropy of conformers, so values are for one bond. Changes of conformer and of hydrogen bonds, the moves of protons away from an intermediate's centre or within the reactants' and products' complexes, and a metal's uptake of water are all taken to be fast.", "barriers_and_rates": "The barrier is the largest rise in free energy along the path, from the separate reactants, their complex, or any intermediate that is reached before that rise's top. B3LYP-D4, with estimated thermal terms, judges which minima off the path are so reached. But where such a minimum seemed deep enough to raise the barrier, and its way in lay within about 30 kJ/mol of that top, ωB97M-V at 25 °C settles it for all methods. Every method's barrier is along the path that is lowest by ωB97M-V, which needn't be its own lowest. Rates are Eyring's, with no tunnelling or recrossing. The continuum is that of pure water at 25 °C at every temperature, which is a rough stand-in for a hot or concentrated bath, and its own entropy is counted in the energy. Bringing molecules together costs a gas's entropy here, so a barrier from the separate reactants probably grows too fast with temperature, by roughly 15 kJ/mol in 100 K, and these rates give no reliable activation energy."}, "known_errors": "These calculations missed their check against measurements, in every method. On 31 measured rates of molecules in water, ωB97M-V's barriers are 13 kJ/mol (17%) off on average, which is over a hundredfold in rate. It orders 49 of 53 clearly different pairs of molecules' rates rightly, but its differences are about as far off as the measured ones are large. Against 19 etch rates of Si, Ge and their compounds, each taken as one site's barrier, it's 27 kJ/mol (30%) off, and orders only 16 of 21 clear pairs rightly, so it doesn't predict selectivities. Its 22 activation energies are 30 kJ/mol (51%) too low on average. No molecule tested an oxidation, fluoride's attack on Si, or any bond of Si or Ge but Si–O, and nothing tested HfO₂, ZrO₂, a low-k film or any III–V compound but AlN. For Si–O bonds, ωB97M-V's barriers are 13 kJ/mol (19%) too high on average for four methylsiloxanes with H₃O⁺ and OH⁻, but 30 (30%) too low against six etch rates of silica. In our own tests, three new searches in place of the one, with an earlier and less thorough way of following them up, moved 102 barriers by 4 kJ/mol (6%) on average, 13 of them by over 10, and by at most 26. Converging and vibrating the structures again in a triple-zeta basis on every atom moved 21 smaller cases' barriers by 1.2 kJ/mol (1.4%) on average, and by at most 4. The forces leave out the grid's response. Adding it, on a finer grid, moved 34 structures' free energies by 0.3 kJ/mol on average (0.4% of a typical barrier), and by at most 3.", "separate_reactants": {"about": "The zero of every level is the cluster alone at 1 mol/L, and the etchant together with its waters at 1 mol/L, each in the continuum. That leaves out the coming together of HF and H₃O⁺ from a dilute bath, whose free energy is +21 kJ/mol by ωB97M-V at 1 mol/L, from three waters round each.", "cluster": {"centre": "Si2", "centre's_charge": 1.73, "centre's_neighbours": [{"atoms": "Si2–O5", "group": "O(Si), which leaves", "length_ang": 1.656, "bond_order": 0.71, "charge": -1.01, "hydrogen_bonds_accepted": 0}, {"atoms": "Si2–C1", "group": "CH₃", "length_ang": 1.851, "bond_order": 0.82, "charge": -0.93, "angle_from_the_leaving_atom": 110}, {"atoms": "Si2–C3", "group": "CH₃", "length_ang": 1.852, "bond_order": 0.81, "charge": -0.93, "angle_from_the_leaving_atom": 107}, {"atoms": "Si2–O4", "group": "OH", "length_ang": 1.665, "bond_order": 0.75, "charge": -0.91, "hydrogen_bonds_accepted": 0, "angle_from_the_leaving_atom": 109}], "highest_filled_eV": -10.404, "lowest_empty_eV": 0.868}, "etchant_with_its_waters": {"molecules": "HF + H₃O⁺ + 3 H₂O", "highest_filled_eV": -12.274, "imaginary_modes_counted_as_real_per_cm": ["30i"]}}, "mechanism": "direct: no adduct of the new group was found to lie on the path", "lowest_path_found": [{"point": "the reactants' complex", "molecules": "Si₂C₂H₁₀O₂ + HF + H₃O⁺ + 3 H₂O", "free_energy_at_25_C_kJ_per_mol": {"ωB97M-V": 21.2, "PBE0-D3(BJ)": 17.6, "r²SCAN-D4": 20.7, "LC-ωPBE-D3(BJ)": 21.4, "ωB97M-V in C-PCM": 20.0}, "energy_without_thermal_terms_by_ωB97M-V_kJ_per_mol": -44.6, "centre": "Si2", "centre's_charge": 1.71, "centre's_neighbours": [{"atoms": "Si2–O5", "group": "O(Si), which leaves", "length_ang": 1.667, "bond_order": 0.7, "charge": -0.99, "hydrogen_bonds_accepted": 1}, {"atoms": "Si2–C1", "group": "CH₃", "length_ang": 1.843, "bond_order": 0.85, "charge": -0.92, "angle_from_the_leaving_atom": 109}, {"atoms": "Si2–C3", "group": "CH₃", "length_ang": 1.848, "bond_order": 0.84, "charge": -0.93, "angle_from_the_leaving_atom": 109}, {"atoms": "Si2–O4", "group": "OH", "length_ang": 1.681, "bond_order": 0.69, "charge": -0.83, "hydrogen_bonds_accepted": 1, "angle_from_the_leaving_atom": 107}]}, {"point": "saddle 1", "what": "Between the two ends of its descents, Si2–F7 forms, Si2–O5 breaks, H22 moves from F7 to O11 and H24 moves from O8 to O5.", "unstable_mode_per_cm": "199i", "that_mode_mostly_changes": ["Si2–F7", "F7–H22", "O11–H22"], "free_energy_at_25_C_kJ_per_mol": {"ωB97M-V": 81.5, "PBE0-D3(BJ)": 87.9, "r²SCAN-D4": 85.6, "LC-ωPBE-D3(BJ)": 84.9, "ωB97M-V in C-PCM": 80.8}, "energy_without_thermal_terms_by_ωB97M-V_kJ_per_mol": 29.5, "centre": "Si2", "centre's_charge": 1.7, "centre's_neighbours": [{"atoms": "Si2–O5", "group": "OH(Si), which leaves", "length_ang": 1.805, "bond_order": 0.48, "charge": -0.85, "hydrogen_bonds_accepted": 0}, {"atoms": "Si2–C1", "group": "CH₃", "length_ang": 1.848, "bond_order": 0.85, "charge": -0.91, "angle_from_the_leaving_atom": 99}, {"atoms": "Si2–C3", "group": "CH₃", "length_ang": 1.845, "bond_order": 0.85, "charge": -0.91, "angle_from_the_leaving_atom": 101}, {"atoms": "Si2–O4", "group": "OH", "length_ang": 1.663, "bond_order": 0.74, "charge": -0.86, "hydrogen_bonds_accepted": 1, "angle_from_the_leaving_atom": 91}, {"atoms": "Si2–F7", "group": "F", "length_ang": 2.403, "bond_order": 0.14, "charge": -0.61, "hydrogen_bonds_accepted": 1, "angle_from_the_leaving_atom": 169}], "other_changing_bonds": [{"atoms": "O5–H24", "length_ang": 1.076, "bond_order": 0.56}, {"atoms": "F7–H22", "length_ang": 1.163, "bond_order": 0.39}, {"atoms": "O8–H24", "length_ang": 1.397, "bond_order": 0.26}, {"atoms": "O11–H22", "length_ang": 1.188, "bond_order": 0.44}]}, {"point": "the products' complex", "molecules": "SiC₂H₇OF + SiH₄O + H₃O⁺ + 3 H₂O", "free_energy_at_25_C_kJ_per_mol": {"ωB97M-V": 10.7, "PBE0-D3(BJ)": 10.2, "r²SCAN-D4": 10.6, "LC-ωPBE-D3(BJ)": 17.7, "ωB97M-V in C-PCM": 9.7}, "energy_without_thermal_terms_by_ωB97M-V_kJ_per_mol": -59.2, "centre": "Si2", "centre's_charge": 1.78, "centre's_neighbours": [{"atoms": "Si2–O5", "group": "OH(Si), which leaves", "length_ang": 3.792, "bond_order": 0, "charge": -0.87, "hydrogen_bonds_accepted": 2}, {"atoms": "Si2–C1", "group": "CH₃", "length_ang": 1.843, "bond_order": 0.83, "charge": -0.94}, {"atoms": "Si2–C3", "group": "CH₃", "length_ang": 1.839, "bond_order": 0.85, "charge": -0.93}, {"atoms": "Si2–O4", "group": "OH", "length_ang": 1.657, "bond_order": 0.75, "charge": -0.86, "hydrogen_bonds_accepted": 1}, {"atoms": "Si2–F7", "group": "F", "length_ang": 1.65, "bond_order": 0.59, "charge": -0.58, "hydrogen_bonds_accepted": 1}]}], "barrier": {"at_25_C_kJ_per_mol": {"ωB97M-V": 81.5, "PBE0-D3(BJ)": 87.9, "r²SCAN-D4": 85.6, "LC-ωPBE-D3(BJ)": 84.9, "ωB97M-V in C-PCM": 80.8}, "range_over_the_methods_kJ_per_mol": 7.1, "that_range_as_percent_of_ωB97M-V's_barrier": 9, "by_ωB97M-V_it_runs": "from the separate reactants to saddle 1", "its_parts_by_ωB97M-V_kJ_per_mol": {"energy_in_a_vacuum": -22.3, "the_continuum": 51.8, "zero_point_energy": 2.5, "thermal_enthalpy": 3.7, "minus_T_times_entropy": 45.8}, "the_same_rise_by_the_structures'_B3LYP-D4_kJ_per_mol": 88.0}, "rates": [{"celsius": 25, "barrier_by_ωB97M-V_kJ_per_mol": 81.5, "log10_of_the_rate_per_second_with_1_mol_per_L_of_etchant_with_its_parts_together": {"ωB97M-V": -1.5, "PBE0-D3(BJ)": -2.6, "r²SCAN-D4": -2.2, "LC-ωPBE-D3(BJ)": -2.1, "ωB97M-V in C-PCM": -1.4}}, {"celsius": 80, "barrier_by_ωB97M-V_kJ_per_mol": 90.7, "log10_of_the_rate_per_second_with_1_mol_per_L_of_etchant_with_its_parts_together": {"ωB97M-V": -0.5, "PBE0-D3(BJ)": -1.5, "r²SCAN-D4": -1.1, "LC-ωPBE-D3(BJ)": -1.1, "ωB97M-V in C-PCM": -0.4}}], "net_reaction": {"about": "That bond's reaction with the neutral reagent, between separate molecules in the continuum with no explicit water, each at 1 mol/L but for water, which is pure. Against eight measured equilibria, ωB97M-V's net reactions are 28 kJ/mol (109%) too favourable for the four in which HF replaces a borate's OH, and 6 (47%) off on average for the rest. Against the NBS tables (Wagman et al., J. Phys. Chem. Ref. Data 11, Suppl. 2, 1982), ωB97M-V in SMD hydrates a lone HF 14 kJ/mol (43%) too weakly, and a water 4 kJ/mol (16%) too strongly, which by itself makes the side with HF too high.", "smiles": "C[Si](C)(O)O[SiH3] + F >> C[Si](C)(O)F + O[SiH3]", "free_energy_at_25_C_kJ_per_mol": {"ωB97M-V": -35.9, "PBE0-D3(BJ)": -33.6, "r²SCAN-D4": -38.2, "LC-ωPBE-D3(BJ)": -32.8, "CCSD(T)": -33.4, "ωB97M-V in C-PCM": -32.7}, "energy_without_thermal_terms_by_ωB97M-V_kJ_per_mol": -30.5}, "other_saddles_or_held_points": {"about": "These are the structures' own B3LYP-D4 energies, with no thermal terms, above the reactants' complex. None is on the paths above.", "list": [{"between": ["the products' complex", "an adduct"], "is_a_saddle": true, "energy_kJ_per_mol": 54.4, "changing_bonds_ang": ["Si–O 2.25"]}, {"between": ["the reactants' complex", "a side reaction's product"], "is_a_saddle": true, "energy_kJ_per_mol": 61.1, "changing_bonds_ang": ["Si–O 1.84", "Si–F 2.21", "O–H 1.06", "F–H 1.16", "O–H 1.46", "O–H 1.19"]}, {"between": ["an adduct", "a side reaction's product"], "is_a_saddle": true, "energy_kJ_per_mol": 65.4, "changing_bonds_ang": ["Si–O 1.98", "O–H 1.24", "O–H 1.18"]}, {"between": ["the products' complex", "an adduct"], "is_a_saddle": true, "energy_kJ_per_mol": 70.5, "changing_bonds_ang": ["Si–O 1.93", "O–H 1.07", "O–H 1.19", "O–H 1.23", "O–H 1.39"]}, {"between": ["the products' complex", "an adduct"], "is_a_saddle": true, "energy_kJ_per_mol": 74.6, "changing_bonds_ang": ["Si–O 1.91", "O–H 1.30", "O–H 1.13", "O–H 1.47", "O–H 1.05"]}, {"between": ["the reactants' complex", "an adduct"], "is_a_saddle": true, "energy_kJ_per_mol": 87.2, "changing_bonds_ang": ["Si–F 1.90", "F–H 1.47", "O–H 1.02", "O–H 1.22", "O–H 1.20"]}, {"between": ["the reactants' complex", "an adduct"], "is_a_saddle": true, "energy_kJ_per_mol": 99.7, "changing_bonds_ang": ["Si–F 2.28", "F–H 1.53"]}]}, "starts_in_the_search": 28785, "series": ["Si–OSiH₃, with OH or CH₃ on the centre, in which what changes is the number of CH₃ groups on the centre", "Si(CH₃)₂(OH)–OSiH₃ with each etchant"], "structures_ang": {"the separate cluster": ["C 1.816 -0.367 -0.385", "Si -0.008 -0.113 -0.574", "C -0.929 -1.588 -1.212", "O -0.174 1.186 -1.602", "O -0.674 0.280 0.891", "Si -0.570 1.307 2.169", "H 2.277 -0.633 -1.350", "H 2.020 -1.183 0.328", "H 2.305 0.546 -0.009", "H -0.834 -2.437 -0.515", "H -0.529 -1.900 -2.190", "H -2.001 -1.363 -1.333", "H -1.065 1.419 -1.903", "H 0.836 1.416 2.635", "H -1.414 0.773 3.263", "H -1.056 2.657 1.786"], "the reactants' complex": ["C -0.746 -2.264 -1.572", "Si 0.235 -1.513 -0.205", "C 1.417 -2.636 0.665", "O -0.879 -0.921 0.906", "O 1.069 -0.197 -0.798", "Si 2.456 0.649 -0.448", "F -3.033 -0.014 0.329", "O -0.233 2.808 0.999", "O -0.518 1.246 -2.618", "O -1.959 2.151 -0.725", "O 0.098 0.722 2.769", "H -0.076 -2.640 -2.362", "H -1.344 -3.110 -1.196", "H -1.430 -1.527 -2.020", "H 0.887 -3.514 1.070", "H 2.196 -2.993 -0.029", "H 1.912 -2.119 1.503", "H -0.528 -0.376 1.665", "H 2.367 1.948 -1.148", "H 3.634 -0.109 -0.931", "H 2.566 0.855 1.015", "H -0.998 0.661 -3.227", "H 0.089 0.659 -2.116", "H -0.119 2.109 1.688", "H -1.267 2.436 0.004", "H -0.359 0.760 3.625", "H -1.418 1.792 -1.531", "H -2.132 -0.433 0.581", "H -0.456 3.621 1.479", "H 1.034 0.566 2.981", "H -2.466 1.380 -0.354"], "saddle 1": ["C -0.298 -0.342 -1.211", "Si 0.766 0.456 0.072", "C 2.462 1.027 -0.378", "O 0.465 0.117 1.672", "O -0.089 2.038 0.221", "Si -0.570 2.829 1.663", "F 1.752 -1.723 0.306", "O -0.480 3.196 -1.929", "O -1.056 -3.911 -1.628", "O -1.638 -1.722 2.103", "O 0.037 -3.276 0.719", "H 0.221 -1.170 -1.711", "H -1.221 -0.730 -0.753", "H -0.583 0.404 -1.970", "H 3.123 0.193 -0.647", "H 2.391 1.714 -1.237", "H 2.910 1.583 0.462", "H 1.072 -0.522 2.079", "H 0.609 2.983 2.534", "H -1.062 4.137 1.186", "H -1.646 2.053 2.303", "H 0.914 -2.506 0.502", "H -1.412 3.141 -2.203", "H -0.277 2.560 -0.701", "H -0.277 4.146 -1.884", "H -0.840 -3.215 -2.269", "H -0.702 -4.726 -2.018", "H -2.459 -1.508 1.632", "H -1.075 -0.925 2.012", "H -0.375 -3.532 -0.157", "H -0.663 -2.769 1.227"], "the products' complex": ["C 3.141 0.144 0.497", "Si 1.782 0.939 -0.461", "C 2.086 2.626 -1.126", "O 0.372 0.979 0.408", "O -0.704 -1.418 1.163", "Si -0.073 -2.566 2.198", "F 1.479 -0.057 -1.741", "O -0.814 -1.720 -1.498", "O -2.976 0.145 1.581", "O -2.530 0.292 -2.262", "O -2.055 1.716 -0.213", "H 3.389 0.752 1.382", "H 4.048 0.045 -0.121", "H 2.841 -0.860 0.839", "H 2.966 2.629 -1.790", "H 1.215 2.987 -1.697", "H 2.276 3.330 -0.300", "H 0.058 0.138 0.825", "H -0.954 -3.758 2.246", "H 1.282 -2.971 1.751", "H -0.008 -1.917 3.524", "H -0.797 -1.644 0.195", "H -0.861 -2.605 -1.895", "H 0.057 -1.361 -1.754", "H -2.231 0.671 -3.104", "H -2.993 0.509 2.481", "H -2.213 -0.479 1.562", "H -2.259 1.199 -1.090", "H -1.946 -0.489 -2.097", "H -1.071 1.575 -0.039", "H -2.507 1.169 0.535"]}, "run_times": ["search by a learned potential (OrbMol-v2) plus a model of solvation, 3 runs (31 atoms): 642 to 904 s each on 32 vCPUs (AMD EPYC, Intel Xeon).", "convergence of saddles, with the descents to their ends, by B3LYP-D4 in C-PCM water, in PySCF, 20 runs (31 atoms): 106 to 1,797 s each on 8 vCPUs (AMD EPYC, Intel Xeon).", "relaxation of the lowest candidates by B3LYP-D4 in C-PCM water, in PySCF, 5 runs (31 atoms): 96 to 463 s each on 8 vCPUs (AMD EPYC, Intel Xeon).", "vibrations by B3LYP-D4 in C-PCM water, in PySCF, 3 runs (31 atoms): 433 to 648 s each on 32 vCPUs (AMD EPYC, Intel Xeon).", "def2-TZVPD single points in PySCF, in four functionals in SMD water, and in ωB97M-V also in C-PCM and a vacuum, 14 runs (2 to 31 atoms): 11 to 1,502 s each on 4 vCPUs (AMD EPYC, Intel Xeon).", "search by a learned potential (OrbMol-v2) plus a model of solvation, 4 runs (12 to 16 atoms): 17 to 392 s each on 16 vCPUs (AMD EPYC, Intel Xeon).", "relaxation of the lowest candidates by B3LYP-D4 in C-PCM water, in PySCF, 9 runs (2 to 16 atoms): 12 to 165 s each on 4 vCPUs (AMD EPYC, Intel Xeon).", "vibrations by B3LYP-D4 in C-PCM water, in PySCF (16 atoms): 156 s on 16 vCPUs (AMD EPYC).", "vibrations by B3LYP-D4 in C-PCM water, in PySCF, 4 runs (2 to 15 atoms): 7 to 311 s each on 4 vCPUs (AMD EPYC).", "search by a learned potential (OrbMol-v2) plus a model of solvation, 2 runs (2 to 6 atoms): 11 to 18 s each on 4 vCPUs (AMD EPYC)."]}